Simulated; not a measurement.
{"formula": "MgAs4", "space_group": "P2_1/c", "property": "effective masses", "method": {"name": "r²SCAN without spin–orbit coupling or phonons, as the bare bands' conductivity masses, averaged over each edge's carriers at 300 K", "program": "The DFT code and BoltzTraP2 26.3.1"}, "notes": ["A carrier's mass is the harmonic mean over directions.", "The distance to the next band is the least at one k-point, among the states within 0.1 eV of the edge.", "Coordinates of k are in the reciprocal axes of the conventional cell."], "caution": "Some of these results are doubtful; see the notes after them.", "values": {"electron_mass_mₑ": 0.36, "electron_masses_by_direction_mₑ": {"at 26° from [101]": 0.22, "along b": 0.49, "at 4° from [10−1]": 0.55}, "electron_density_of_states_mass_mₑ": 0.58, "effective_density_of_conduction_states_at_300_K_per_cm3": 1.1e+19, "conduction_bottom_at": "near k = (0.11, 0, −0.21)", "distance_to_the_next_conduction_band_eV": 0.81, "hole_mass_mₑ": 0.38, "hole_masses_by_direction_mₑ": {"at 27° from [101]": 0.79, "across that direction": 0.3}, "hole_density_of_states_mass_mₑ": 0.38, "effective_density_of_valence_states_at_300_K_per_cm3": 5.9e+18, "valence_top_at": "Γ", "distance_to_the_next_valence_band_eV": 0.69}, "structure": {"cell": {"a": 5.38, "b": 5.475, "c": 8.054, "beta": 98.64}, "sites": [["Mg", "2a", 0, 0, 0], ["As", "4e", 0.2295, 0.2077, 0.7518], ["As", "4e", 0.3886, 0.622, 0.0951]], "relaxed_in": "r²SCAN", "starting_structure": "a calculated one from the Alexandria database"}, "ground_state": {"method": "r²SCAN", "program": "dft", "energy_above_hull_meV_per_atom": 0, "magnetic_order": "none"}, "notes_on_the_results": {"notes": ["The gap of these bands, 0.36 eV, is well under HSE06's with spin–orbit coupling, 0.67, so a light band's mass is probably too light.", "The remaining notes are on the crystal's structure and ground state.", "In r²SCAN, a gap as narrow as this crystal's is often half the real one, or less."], "on_the_method": {"known_error": "These bands' gap is far from HSE06's, which our tests don't cover, and a light band's mass can then be off by a factor of two or more."}}, "run_times": {"this_property": ["r²SCAN single point with band energies, 6 runs (10 atoms, 96 k-points): from 7 s (bands at 73 k-points) to 14 s (bands at 320 k-points) on 16 vCPUs (AMD EPYC), summing to 66 s.", "r²SCAN single point with band energies (10 atoms, 96 k-points, bands at 1 k-point): 12 s on 4 vCPUs (AMD EPYC).", "BoltzTraP2, band interpolation and Boltzmann transport (10 atoms, 3 bands, 656 irreducible k-points): 24 s on 4 vCPUs (Intel Xeon).", "Together these used 20 vCPU-minutes."]}}